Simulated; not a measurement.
{"formula": "VO2", "space_group": "C2/c", "property": "effective masses", "method": {"name": "r²SCAN+U without spin–orbit coupling or phonons, as the bare bands' conductivity masses, averaged over each edge's carriers at 300 K", "program": "The DFT code and BoltzTraP2 26.3.1"}, "notes": ["A carrier's mass is the harmonic mean over directions.", "The distance to the next band is the least at one k-point, among the states within 0.1 eV of the edge.", "A density-of-states mass is that of one band with both spins which would hold as many carriers.", "The moments are held in their order, which a real crystal may have lost at 300 K. Another order, even of nearly the same energy, can halve or double a heavy mass.", "These masses can depend strongly on the U, and with the same U two codes differed by a quarter in one of our tests. Real carriers in such a crystal may hop as small polarons, which are left out.", "Coordinates of k are in the reciprocal axes of the conventional cell.", "The remaining notes are on the crystal's structure and ground state.", "r²SCAN+U can choose the wrong magnetic order, or give one to a crystal that really has none.", "A U can give moments to a compound with one d electron that really has none, as it does the metal SrVO₃, and VO₂, whose ions really pair."], "caution": "Some of these results are doubtful; see the notes after them.", "values": {"electron_mass_mₑ": 4.0, "electron_masses_by_direction_mₑ": {"at 7° from [101]": 2.4, "along b": 4.0, "at 21° from a": 12}, "electron_density_of_states_mass_mₑ": 4.0, "effective_density_of_conduction_states_at_300_K_per_cm3": 2e+20, "conduction_bottom_at": "zone-boundary point k = (0, 1, 0)", "distance_to_the_next_conduction_band_of_its_spin_eV": 0.0, "distance_to_the_conduction_bottom_of_the_other_spin_eV": 0.68, "hole_mass_mₑ": 4.8, "hole_masses_by_direction_mₑ": {"at 3° from [10−1]": 3.0, "along b": 5.8, "at 24° from [101]": 8.3}, "hole_density_of_states_mass_mₑ": 3.0, "effective_density_of_valence_states_at_300_K_per_cm3": 1.3e+20, "valence_top_at": "zone-boundary point k = (0, 1, 0)", "distance_to_the_next_valence_band_of_its_spin_eV": 0.0, "distance_to_the_valence_top_of_the_other_spin_eV": 1.65}, "structure": {"cell": {"a": 5.517, "b": 8.229, "c": 8.998, "beta": 94.74}, "sites": [["V", "4e", 0, 0.2476, 0.25], ["V", "8f", 0.2442, 0.0624, 0.485], ["O", "8f", 0.0698, 0.0801, 0.1107], ["O", "8f", 0.0889, 0.4232, 0.1098], ["O", "8f", 0.2085, 0.2397, 0.6355]], "relaxed_in": "r²SCAN+U (U = 1 eV on V)", "starting_structure": "a calculated one from the Alexandria database"}, "ground_state": {"method": "r²SCAN+U", "program": "dft", "energy_above_hull_meV_per_atom": 66, "magnetic_order": "ferromagnetic"}, "notes_on_the_results": {"notes": ["The gap of these bands, 0.76 eV, is well under HSE06's, 2.31, but HSE06 can overstate the gaps of such compounds, so either may be the nearer.", "The remaining notes are on the crystal's structure and ground state.", "The crystal's relaxation began in space group P1 with 18 atoms in the primitive cell, and ended within 0.03 Å of the higher symmetry of space group C2/c.", "The crystal lies 66 meV per atom above another structure of this formula, one from our own calculations in space group P2_1/c.", "Another structure of this formula, a measured one (COD 3000344) in space group P2_1/c, lies 57 meV per atom below the crystal."], "on_the_method": {"known_error": "We have no test on magnets or on bands as narrow as its electrons' and holes', whose masses depend strongly on the functional and the U, and whose real carriers often hop as small polarons."}}, "run_times": {"this_property": ["r²SCAN+U single point with band energies, 5 runs (18 atoms, 180 k-points, spin-polarised): from 22 s (bands at 84 k-points) to 50 s (bands at 289 k-points) on 16 vCPUs (AMD EPYC), summing to 3.1 min.", "BoltzTraP2, band interpolation and Boltzmann transport (18 atoms, 9 bands, 565 irreducible k-points): 13 s on 4 vCPUs (Intel Xeon).", "Together these used 50 vCPU-minutes."]}}